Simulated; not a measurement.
{"formula": "SrPbTi2O6", "space_group": "Amm2", "property": "band gap", "method": {"name": "HSE06, without phonons or spin–orbit coupling, but for the values that name the coupling", "program": "dft", "known_error": "In our tests on 25 oxides of early transition metals to which it gave 2 to 4 eV, HSE06 missed the measured gap, mostly an edge of absorption, by 0.4 eV on average, and was usually too wide."}, "notes": ["The change that spin–orbit coupling makes to the gap is from HSE06 made self-consistent with it.", "Coordinates of k are in the reciprocal axes of the conventional cell."], "caution": "The crystal's structure or ground state is in some doubt; see the notes after the results.", "structure": {"cell": {"a": 3.898, "b": 7.788, "c": 8.167}, "sites": [["Sr", "2a", 0, 0, 0], ["Pb", "2a", 0, 0, 0.4799], ["Ti", "4e", 0.5, 0.2538, 0.2508], ["O", "2b", 0.5, 0, 0.2912], ["O", "2b", 0.5, 0, 0.7766], ["O", "4d", 0, 0.2434, 0.2827], ["O", "4e", 0.5, 0.2338, 0.0321]], "relaxed_in": "r²SCAN", "starting_structure": "a calculated one, made by putting other elements into a structure from the Materials Project or the Crystallography Open Database and relaxing it with the learned potential PET-OMat"}, "values": {"band_gap_eV": 3.01, "gap_type": "direct", "valence_top_at": "zone-boundary point k = (0, 0, 1)", "conduction_bottom_at": "zone-boundary point k = (0, 0, 1)", "least_direct_gap_eV": 3.01, "band_gap_with_spin_orbit_eV": 2.99, "least_direct_gap_with_spin_orbit_eV": 2.99}, "measured": ["Measured on Pb0.5Sr0.5TiO3 (alloy): optical gap 3.55 eV (film)."], "ground_state": {"method": "r²SCAN", "program": "dft", "energy_above_hull_meV_per_atom": 6, "band_gap_eV": 2.13, "band_gap_with_spin_orbit_eV": 2.11, "magnetic_order": "none"}, "notes_on_the_results": {"notes": ["The conduction bands are as low at Γ, to within 0.01 eV.", "The remaining notes are on the crystal's structure and ground state.", "The crystal's relaxation moved far from the starting structure."]}, "run_times": {"this_property": ["HSE06 single point with band energies (10 atoms, 64 k-points, bands at 1 k-point): 15 s on 16 vCPUs (AMD EPYC).", "HSE06 single point with band energies (10 atoms, 45 k-points, bands at 1 k-point): 7 s on 16 vCPUs (AMD EPYC).", "HSE06+SOC single point with band energies (10 atoms, 45 k-points, bands at 1 k-point): 54 s on 16 vCPUs (Intel Xeon).", "Together these used 20 vCPU-minutes."]}}